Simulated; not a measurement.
{"formula": "La8O8Te3Se", "space_group": "P4/mmm", "property": "large polarons", "method": {"name": "r²SCAN, by Fröhlich's model and Feynman's solution of it, from the band masses, the Born charges and the vibrations at Γ", "program": "dft", "known_error": "In our tests on six simple semiconductors and halides, the electrons' coupling lay within 20% of the value that follows from measurements in five (listed by Devreese, arXiv:cond-mat/0004497) and was half of it in CuCl (whose measured phonon we took from memory), and holes, edges of d or f bands and compounds of Pb, Bi or Po weren't tested."}, "notes": ["Spin–orbit coupling is left out. Where an edge is made of the levels of Te or Se, other than s levels, it can change that carrier's mass severalfold, and the other values change with the mass.", "Masses are in electron masses, at the polar phonons' energy from each band edge, and α is the Fröhlich coupling. The model leaves out short-range forces, which can trap a carrier whatever its α.", "The remaining notes are on the crystal's structure and ground state.", "The gap in r²SCAN is typically 20 to 30% too narrow, by our tests.", "With spin–orbit coupling a gap in r²SCAN is usually too narrow, so it needn't be nearer the real one than the gap without."], "caution": "Some of these results are doubtful; see the notes after them.", "values": {"electron_frohlich_coupling": null, "electron_polaron_binding_meV": null, "electron_polaron_mass_m_e": null, "hole_frohlich_coupling": 3.01, "hole_polaron_binding_meV": 112, "hole_polaron_mass_m_e": 2.1, "mean_longitudinal_polar_phonon_meV": 36}, "structure": {"cell": {"a": 4.105, "c": 26.143}, "sites": [["La", "2g", 0, 0, 0.1727], ["La", "2g", 0, 0, 0.3331], ["La", "2h", 0.5, 0.5, 0.0802], ["La", "2h", 0.5, 0.5, 0.4254], ["O", "4i", 0, 0.5, 0.1264], ["O", "4i", 0, 0.5, 0.3793], ["Te", "1a", 0, 0, 0], ["Te", "2h", 0.5, 0.5, 0.2529], ["Se", "1b", 0, 0, 0.5]], "relaxed_in": "r²SCAN", "starting_structure": "a calculated one from the Materials Project"}, "ground_state": {"method": "r²SCAN", "program": "dft", "energy_above_hull_meV_per_atom": 4, "magnetic_order": "none"}, "notes_on_the_results": {"notes": ["ε∞ is 6.02 and ε₀ is 23.5, and 1/ε∞ − 1/ε₀, as a mean over directions, is 0.123. The longitudinal polar modes that screen most lie between 12 and 63 meV. One mean stands for them only roughly.", "Electrons: by our interpolation, one of their bands is flat, or curves the other way, in some direction, so no mass is given, and the model isn't applied.", "Holes: the conductivity mass is 0.63, and α uses ⟨√m⟩² = 1.4. Summed over the polar modes, α is 3.01, and with a mean phonon of 36 meV the length √(ħ/2mω) is 8.8 Å. The polaron is bound by 112 meV, and its mass is 2.1. With the band's anisotropy, the coupling adds to the polaron's mass, to first order, as α = 5.45 would in a round band. By direction and band, the masses run from about 0.21 to 13 or more, so one mass stands for them only roughly.", "Each band within 0.12 eV of an edge is calculated out to 0.4 Å⁻¹ from it, and interpolated smoothly between the calculated directions. The conductivity mass is from the carriers' mean squared speed in those bands, by Boltzmann's weights. Their kT is set to two fifths of the phonons' energy, so that a parabolic band's current would be carried at that energy.", "For the coupling and the range of masses, a band is taken as a parabola in each direction, which understates α and the polaron's mass where it flattens further out. Where it doesn't reach the phonons' energy, the parabola is fitted where it comes nearest to that, and is rough. In the coupling, a split-off band counts by its Boltzmann factor at 300 K, or is left out if it's over 0.04 eV away and flat in some direction. A polaron's mass is the conductivity mass times the factor that Feynman's whole solution gives for the ellipsoid that best fits its band.", "The lowest vibration at Γ, at 14 cm⁻¹, is too near zero to tell whether the crystal would distort."]}, "run_times": {"this_property": ["r²SCAN DFPT Γ-point phonons, permittivity and Born charges with their ground state (20 atoms, 49 k-points, further k-points of its own for the field's response): 1.8 min on 16 vCPUs (Intel Xeon).", "r²SCAN single point with band energies, 2 runs (20 atoms, 32 k-points): 17 s (bands at 49 k-points) and 51 s (bands at 98 k-points) on 16 vCPUs.", "r²SCAN single point with band energies, 3 runs (20 atoms, 32 k-points, bands at 7 k-points): 13 to 14 s each on 4 vCPUs (AMD EPYC), summing to 41 s.", "r²SCAN single point with band energies (20 atoms, 32 k-points, bands at 338 k-points): 47 s on 16 vCPUs (Intel Xeon).", "Together these used 62 vCPU-minutes."]}}